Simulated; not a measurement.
{"formula": "EuAl2S4", "space_group": "Cccm", "property": "effective masses", "method": {"name": "r²SCAN without spin–orbit coupling or phonons, as the bare bands' conductivity masses, averaged over each edge's carriers at 300 K", "program": "The DFT code and BoltzTraP2 26.3.1", "known_error": "We have no test on magnets or on bands as narrow as its holes', whose masses depend strongly on the functional, and whose real carriers often hop as small polarons."}, "notes": ["A carrier's mass is the harmonic mean over directions.", "The distance to the next band is the least at one k-point, among the states within 0.1 eV of the edge.", "A density-of-states mass is that of one band with both spins which would hold as many carriers.", "Spin–orbit coupling on its heavy atoms can change the masses markedly.", "The moments are held in their order, which a real crystal may have lost at 300 K. Another order, even of nearly the same energy, can halve or double a heavy mass.", "Values are capped at 50 mₑ. A heavier mass is only rough, and the interpolation's noise can make it far too light.", "r²SCAN puts europium's filled 4f states too high, so the holes here may be theirs where a real crystal's aren't.", "Coordinates of k are in the reciprocal axes of the conventional cell.", "The remaining notes are on the crystal's structure and ground state.", "r²SCAN can make the volume of a compound of divalent Eu 5% too small.", "r²SCAN puts europium's filled 4f states too high, so the real gap may be much wider than r²SCAN's.", "r²SCAN can choose the wrong magnetic order, or give one to a crystal that really has none."], "caution": "Some of these results are doubtful; see the notes after them.", "structure": {"cell": {"a": 5.941, "b": 10.419, "c": 10.451}, "sites": [["Eu", "4a", 0, 0, 0.25], ["Al", "8l", 0.0011, 0.2611, 0], ["S", "8k", 0.25, 0.25, 0.1635], ["S", "8l", 0.2332, 0.9129, 0]], "relaxed_in": "r²SCAN", "starting_structure": "a calculated one from the Materials Project"}, "values": {"electron_mass_mₑ": 0.67, "electron_masses_by_direction_mₑ": {"along a": 0.52, "along b": 0.53, "along c": 1.5}, "electron_density_of_states_mass_mₑ": 0.48, "effective_density_of_conduction_states_at_300_K_per_cm3": 8.3e+18, "conduction_bottom_at": "Γ", "distance_to_the_next_conduction_band_of_its_spin_eV": 0.39, "distance_to_the_conduction_bottom_of_the_other_spin_eV": 0.4, "hole_mass_mₑ": "over 50", "hole_masses_by_direction_mₑ": {"along b": "over 50", "along c": "over 50", "along a": "over 50"}, "hole_density_of_states_mass_mₑ": 39, "effective_density_of_valence_states_at_300_K_per_cm3": 6.2e+21, "valence_top_at": "near k = (0.2, 1, 0)", "distance_to_the_next_valence_band_of_its_spin_eV": 0.0, "distance_to_the_valence_top_of_the_other_spin_eV": 2.77}, "ground_state": {"method": "r²SCAN", "program": "dft", "energy_above_hull_meV_per_atom": 0, "magnetic_order": "ferromagnetic", "kind_of_order_is_decided_in_this_method": false}, "notes_on_the_results": {"notes": ["Holes, whose edge lies at a point near k = (0.2, 1, 0): 140 mₑ along b, 240 along c and 260 along a, with a harmonic mean of 200. Their density-of-states mass, that of one band with both spins which would hold as many carriers as all their valleys do, is 39.2 mₑ. At the edge's own wavevector, the next band of its spin lies 0.02 eV lower. Among the states within 0.1 eV of the edge, that vertical distance falls to zero. The other spin's edge lies about 2.77 eV lower.", "The gap of these bands, 1.15 eV, is well under HSE06's, 3.21, so their edges may be other states than the real ones, or have other shapes.", "The interpolation failed our checks on a uniform k-mesh of 180 points, so these masses are from one of 500, with any finer points near the band edges.", "The remaining notes are on the crystal's structure and ground state.", "The magnetic order is undecided, since the lowest states are too close to rank with confidence.", "The gap depends on the order: in r²SCAN and on the same k-points, another state, with opposed spins and no net moment, has a gap that is 0.10 eV wider."]}, "run_times": {"this_property": ["r²SCAN single point with band energies, 14 runs (14 atoms, 192 k-points, spin-polarised): from 12 s (bands at 1 k-point) to 51 s (bands at 320 k-points) on 16 vCPUs (AMD EPYC), summing to 6.4 min.", "BoltzTraP2, band interpolation and Boltzmann transport (14 atoms, 17 bands, 288 irreducible k-points): 14 s on 4 vCPUs (Intel Xeon).", "BoltzTraP2, band interpolation and Boltzmann transport (14 atoms, 17 bands, 750 irreducible k-points): 76 s on 32 vCPUs (AMD EPYC).", "Together these used 2.4 vCPU-hours."]}}